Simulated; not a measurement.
{"formula": "BaAlSi5O2N7", "space_group": "P1", "property": "electronic permittivity and Born charges", "method": {"name": "HSE06 perturbation theory, with the ions held, on the structure from r²SCAN", "program": "dft", "known_error": "In our tests of HSE06 on 19 crystals without moments, the electronic permittivity was typically 2% from the measured one, and at worst 35% too low."}, "notes": ["The indices and the reflectance, at normal incidence, hold well below the gap and above the vibrations, and the polarisability is by Clausius and Mossotti's relation. A single permittivity is a mean over directions, and the single index and the reflectance follow from the mean electronic permittivity. The principal indices are listed lowest first, and the birefringence is their spread.", "Tensors have x along a and y in the plane of a and b, and a Born tensor is that of the atom at its site's listed position, with a row for each direction of the field. An element's sites are numbered in the structure's order.", "The structure's stability wasn't tested in HSE06.", "The remaining notes are on the crystal's structure and ground state.", "The gap in r²SCAN is typically 20 to 30% too narrow, by our tests."], "values": {"electronic_permittivity": 3.67, "refractive_index": 1.91, "principal_refractive_indices": [1.896, 1.912, 1.935], "birefringence": 0.039, "reflectance_below_the_gap": 0.098, "electronic_polarisability_Å3_per_formula_unit": 22.0, "electronic_permittivity_tensor": [[3.74, 0.01, -0.02], [0.01, 3.63, -0.03], [-0.02, -0.03, 3.63]], "born_charges_e": [{"site": "Ba", "mean": 2.76, "tensor": [[2.67, 0.03, -0.06], [0.04, 2.78, 0.06], [-0.08, 0.06, 2.83]]}, {"site": "Al", "mean": 2.73, "tensor": [[2.76, -0.04, 0.04], [-0.05, 2.52, 0.07], [0, 0.13, 2.91]]}, {"site": "Si1", "mean": 3.24, "tensor": [[3.39, 0.04, -0.01], [-0.09, 2.95, -0.06], [0.08, -0.22, 3.38]]}, {"site": "Si2", "mean": 3.25, "tensor": [[3.34, -0.02, 0.06], [0.05, 3.42, -0.13], [0.06, -0.13, 2.99]]}, {"site": "Si3", "mean": 3.19, "tensor": [[3.08, 0.13, 0.07], [0.11, 3.24, -0.06], [-0.1, 0.14, 3.25]]}, {"site": "Si4", "mean": 3.22, "tensor": [[3.21, -0.01, -0.07], [0.02, 3.23, 0.34], [-0.06, 0.1, 3.22]]}, {"site": "Si5", "mean": 3.26, "tensor": [[3.52, -0.1, -0.12], [0, 3.26, -0.16], [-0.03, -0.05, 2.99]]}, {"site": "O1", "mean": -2.11, "tensor": [[-1.51, 0.08, -0.1], [0.12, -2.38, -0.63], [-0.13, -0.64, -2.42]]}, {"site": "O2", "mean": -2.17, "tensor": [[-1.64, 0.05, 0.05], [0.04, -2.6, -1.1], [0.03, -1.03, -2.26]]}, {"site": "N1", "mean": -2.52, "tensor": [[-2.89, 0.2, 0.3], [0.16, -2.7, 0.39], [0.31, 0.38, -1.97]]}, {"site": "N2", "mean": -2.47, "tensor": [[-2.51, 0.1, 0.12], [0.14, -1.76, 0.17], [0.02, 0.22, -3.15]]}, {"site": "N3", "mean": -2.47, "tensor": [[-2.83, -0.01, -0.08], [-0.08, -2.37, 0.75], [-0.04, 0.66, -2.2]]}, {"site": "N4", "mean": -2.51, "tensor": [[-2.06, -0.12, 0.12], [-0.17, -2.82, -0.72], [0.23, -0.66, -2.66]]}, {"site": "N5", "mean": -2.44, "tensor": [[-2.85, 0.16, -0.13], [0.18, -1.96, 0.42], [-0.13, 0.48, -2.53]]}, {"site": "N6", "mean": -2.48, "tensor": [[-2.88, -0.3, -0.01], [-0.35, -1.92, 0.25], [0.09, 0.21, -2.63]]}, {"site": "N7", "mean": -2.48, "tensor": [[-2.82, -0.17, -0.19], [-0.12, -2.88, 0.4], [-0.25, 0.33, -1.75]]}]}, "structure": {"cell": {"a": 4.897, "b": 6.78, "c": 6.821, "alpha": 74.51, "beta": 69.67, "gamma": 69.05}, "sites": [["Ba", "1a", 0, 0, 0], ["Al", "1a", 0.6222, 0.5063, 0.1564], ["Si", "1a", 0.1222, 0.3089, 0.3432], ["Si", "1a", 0.2879, 0.8325, 0.4861], ["Si", "1a", 0.3041, 0.4394, 0.8636], ["Si", "1a", 0.6166, 0.1175, 0.5443], ["Si", "1a", 0.792, 0.632, 0.6676], ["O", "1a", 0.4166, 0.7503, 0.2563], ["O", "1a", 0.8739, 0.4753, 0.4996], ["N", "1a", 0.0155, 0.0753, 0.4591], ["N", "1a", 0.0393, 0.4202, 0.1075], ["N", "1a", 0.115, 0.6594, 0.6928], ["N", "1a", 0.4388, 0.1998, 0.7807], ["N", "1a", 0.4883, 0.2759, 0.3293], ["N", "1a", 0.5721, 0.5298, 0.8965], ["N", "1a", 0.5716, 0.8688, 0.5577]], "relaxed_in": "r²SCAN", "starting_structure": "a calculated one from the Materials Project"}, "ground_state": {"method": "r²SCAN", "program": "dft", "energy_above_hull_meV_per_atom": 0, "magnetic_order": "none"}, "run_times": {"this_property": ["HSE06 single point (16 atoms, 18 k-points): 15 s on 16 vCPUs (AMD EPYC).", "HSE06 DFPT permittivity and Born charges with their ground state (16 atoms, 18 k-points, further k-points of its own for the field's response): 38 s on 16 vCPUs (AMD EPYC).", "Together these used 14 vCPU-minutes."]}}